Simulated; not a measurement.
{"material": "amorphous SiO₂/largely crystalline HfO₂ with an oxide layer of 75% Ta and 25% Mo", "family": "dipole layers between amorphous silica and largely crystalline hafnia", "design": {"dopant": "Mo", "codopant": "Ta", "share": 75}, "added_cations_1e14_per_cm2": {"Mo": 1.81, "Ta": 5.44}, "method": "Learned potentials made this structure. NEP89 quenched the two films, and PET-MAD relaxed them, and then, with every mass set to 25 u, melted the middle of the stack at 5000 K, held it at 3200 K for 4.5 ps, cooled it to 1400 K in 9 ps and then to 100 K, and relaxed it. r²SCAN at 500 eV (PAW, Γ point, dipole correction) then relaxed it for up to 12 steps, towards 0.12 eV/Å. Atoms tagged 0 stayed where the potentials put them, and those tagged 2 moved as one body. The undoped stacks' and crystalline oxides' values were calculated beforehand in the DFT code, with the same PAW files. A threshold shift is the vacuum step of a blank, which is the same stack with a layer of HfO₂, less this stack's.", "check_against_measurements": "This method missed its check: for six elements, differences between mean shifts were 0.32 V off, where 0.25 was allowed and predicting no change gives 0.44. That supports a large change's direction, and not its size. The other quantities are unchecked. No measured shift was compared for Mo.", "limits": "There is no silicon channel, gate metal or fixed charge, and the layer was put at the interface by hand. The potentials have no explicit long-range electrostatics. PET-MAD's energies favour large dipoles more than r²SCAN's do, so it probably exaggerates differences between layers. The slab's free faces can set its gap. The melt's height is fixed by an assumed volume for each oxide, which the added thickness mostly repeats.", "note": "This is one small glass. Its step scatters from glass to glass by 0.6 to 1.2 V, depending on the layer, so only the mean of many is a prediction. A state's shares are as the DFT code divides it among the atoms, and another division would give other shares.", "zero_of_the_shifts": "The blank only adds HfO₂ to HfO₂, which should shift nothing, yet its vacuum step lies 0.26 ± 0.05 V from that of the stack with no layer, for an unknown cause. So the zero of these shifts is unsure by about that much, and those from the blank were mostly more negative than the measured ones.", "threshold_shift_of_all_cells_V": {"mean": -0.332, "standard_error": 0.071, "cells": 123, "mean_from_the_stack_with_no_layer": -0.061}, "r2SCAN": {"vacuum_step_hafnia_less_silica_eV": -1.2, "slab_gap_eV": 2.721, "highest_filled_state_shares": {"Si": 0.0, "O": 0.95, "Hf": 0.04, "Mo": 0.0, "Ta": 0.0}, "lowest_empty_state_shares": {"Si": 0.01, "O": 0.37, "Hf": 0.0, "Mo": 0.57, "Ta": 0.05}, "threshold_shift_V": -0.048, "largest_force_left_eV_per_angstrom": 0.111, "dopants": {"Mo": {"effective_coordination_number": 4.13, "oxygen_bond_angstrom": 1.791, "share_of_its_oxygens_on_Si": 0.33, "share_of_its_oxygens_on_Hf": 0.11}, "Ta": {"effective_coordination_number": 5.4, "oxygen_bond_angstrom": 1.96, "share_of_its_oxygens_on_Si": 0.07, "share_of_its_oxygens_on_Hf": 0.69}}, "Si_O_Si_bridges": 45, "oxygens_on_one_Si": 6, "O_O_bonds": 0}, "structure_from_the_learned_potentials": {"cell_angstrom": [10.5, 10.5, 30.0], "elements": "Si O O O O O O Si O Si O O Si O Si Si O O O O O O O Si O Si Si Si O Si O O Si O Si O O O Si Si O O O O O O Si Si O O O O O O Si Si O O O O O Si Si O O O O Si O Si O Si Hf O O Hf O O Hf Hf Hf O O Hf O O Hf O O O O O O Hf Hf O O Hf O O O O O O O O Hf O O Hf O O Hf Hf O O Hf O O O O O O Hf O Hf O O O Hf O O O Hf Hf Hf Hf O O O O O Hf Hf O Mo O Mo O O O O O O O O O O O O Ta O O O Ta Ta O Ta O O O Ta Ta", "tags": "11101010101011101001100101010110001111101001011000011100110100110100000121111222111222112121221211121112111222122122121122212111121221212121222211111111111111111111111111111", "positions_angstrom": [[6.658, 4.687, 11.747], [2.246, 10.336, 11.384], [9.546, 5.103, 14.193], [4.388, 4.452, 6.11], [2.556, 7.668, 11.448], [7.135, 4.186, 6.043], [2.158, 2.448, 11.845], [8.097, 5.47, 6.419], [5.451, 3.616, 11.372], [2.338, 1.19, 5.855], [6.328, 1.481, 9.856], [5.652, 2.505, 7.488], [5.485, 7.284, 9.648], [7.035, 6.749, 9.658], [10.149, 5.289, 12.726], [0.326, 8.301, 8.48], [8.034, 8.434, 11.732], [5.387, 7.601, 8.088], [7.51, 8.94, 7.021], [6.768, 1.691, 12.528], [3.584, 5.994, 12.953], [2.685, 3.723, 7.823], [7.8, 0.941, 7.612], [1.34, 3.596, 11.024], [9.202, 10.196, 5.466], [5.753, 1.985, 11.297], [0.176, 9.542, 5.797], [3.186, 6.18, 11.357], [9.549, 5.746, 5.718], [2.99, 1.238, 11.161], [9.484, 6.344, 11.678], [5.148, 8.707, 5.826], [6.307, 1.23, 8.26], [0.181, 9.492, 7.412], [1.649, 8.9, 11.002], [6.369, 6.245, 12.084], [9.575, 8.035, 9.512], [4.338, 6.264, 10.194], [7.346, 5.271, 9.108], [5.132, 10.328, 6.082], [7.314, 4.155, 13.108], [1.743, 5.409, 5.882], [5.978, 4.854, 8.324], [2.232, 4.956, 10.86], [0.517, 6.892, 7.69], [3.29, 1.628, 9.595], [6.534, 7.879, 12.006], [0.481, 6.482, 6.116], [0.49, 7.967, 5.33], [2.345, 2.781, 5.397], [3.814, 0.568, 5.537], [5.569, 8.437, 10.804], [1.571, 8.766, 9.387], [10.491, 3.952, 11.857], [2.765, 4.144, 6.252], [6.256, 7.944, 6.758], [7.647, 4.441, 10.455], [8.73, 9.383, 14.878], [8.501, 5.274, 7.994], [4.465, 1.141, 11.765], [6.557, 0.323, 5.42], [7.849, 10.387, 6.35], [6.914, 2.735, 13.767], [0.186, 8.749, 11.703], [1.267, 0.123, 5.225], [1.061, 2.892, 9.564], [5.297, 0.058, 7.708], [2.272, 2.344, 8.568], [1.971, 1.234, 7.438], [5.749, 4.013, 6.934], [7.004, 6.656, 6.139], [9.428, 7.881, 11.137], [10.07, 2.15, 24.34], [4.73, 0.353, 21.091], [10.27, 1.585, 18.76], [0.49, 5.58, 20.676], [2.027, 0.424, 21.153], [3.672, 3.898, 24.766], [2.229, 7.397, 23.244], [4.82, 5.647, 24.332], [1.043, 1.853, 17.311], [6.154, 8.28, 16.738], [4.755, 7.304, 20.856], [10.068, 5.649, 24.348], [6.07, 5.648, 22.748], [6.112, 0.396, 24.714], [0.717, 2.106, 20.608], [1.999, 3.89, 20.927], [8.92, 7.4, 24.775], [8.922, 7.298, 17.417], [8.923, 0.406, 24.774], [4.624, 9.073, 19.042], [8.921, 3.898, 24.77], [4.818, 9.144, 24.338], [0.63, 9.171, 20.696], [0.819, 9.142, 22.763], [9.973, 7.439, 20.864], [8.357, 4.139, 18.902], [2.108, 9.236, 19.323], [0.863, 3.9, 24.713], [7.36, 7.524, 21.01], [7.057, 3.959, 21.106], [9.963, 3.721, 20.437], [3.347, 9.146, 22.95], [1.589, 3.749, 17.687], [1.834, 5.766, 19.201], [3.216, 7.399, 19.455], [8.599, 2.15, 22.951], [0.863, 0.399, 24.713], [7.485, 7.399, 23.241], [9.686, 9.132, 19.181], [3.671, 7.397, 24.765], [10.07, 9.148, 24.35], [5.715, 5.454, 20.534], [8.598, 9.151, 22.964], [3.344, 5.647, 22.949], [8.592, 0.384, 19.504], [0.826, 2.148, 22.757], [4.643, 3.536, 20.22], [7.26, 0.289, 21.09], [0.818, 5.652, 22.761], [3.35, 2.146, 22.956], [6.112, 3.904, 24.713], [6.036, 2.086, 20.592], [3.672, 0.395, 24.769], [5.904, 9.039, 20.697], [5.481, 5.54, 16.108], [7.903, 0.473, 17.539], [2.417, 1.974, 19.151], [7.486, 0.4, 23.246], [0.704, 6.696, 15.523], [8.597, 5.65, 22.96], [6.111, 7.394, 24.709], [8.634, 0.703, 15.688], [7.483, 3.9, 23.241], [3.467, 0.271, 19.602], [4.818, 2.147, 24.345], [10.013, 0.452, 20.989], [6.072, 2.154, 22.762], [4.202, 10.228, 16.716], [0.862, 7.399, 24.722], [6.072, 9.143, 22.756], [2.234, 3.897, 23.24], [2.235, 0.396, 23.242], [2.904, 7.656, 17.411], [5.458, 3.888, 16.388], [7.854, 6.806, 15.092], [2.3, 6.4, 14.377], [5.382, 1.02, 18.735], [9.2, 4.572, 17.043], [7.741, 2.247, 19.475], [4.234, 5.608, 19.026], [2.824, 8.205, 14.662], [1.092, 5.985, 13.068], [6.842, 3.534, 17.399], [10.327, 1.672, 15.862], [9.534, 5.776, 19.294], [7.174, 9.164, 19.045], [1.981, 7.416, 21.133], [6.075, 8.45, 13.456], [8.609, 7.468, 19.337], [7.095, 5.764, 19.109], [6.534, 10.447, 15.63], [5.588, 2.983, 14.74], [2.789, 9.111, 16.362], [9.422, 6.054, 15.946], [8.062, 2.239, 14.706], [7.066, 8.508, 15.072], [2.865, 5.177, 15.371], [1.529, 10.385, 16.826], [4.066, 3.426, 17.426], [2.93, 4.097, 19.012], [6.052, 10.076, 17.51]]}, "structure_after_r2SCAN": {"cell_angstrom": [10.5, 10.5, 30.0], "elements": "Si O O O O O O Si O Si O O Si O Si Si O O O O O O O Si O Si Si Si O Si O O Si O Si O O O Si Si O O O O O O Si Si O O O O O O Si Si O O O O O Si Si O O O O Si O Si O Si Hf O O Hf O O Hf Hf Hf O O Hf O O Hf O O O O O O Hf Hf O O Hf O O O O O O O O Hf O O Hf O O Hf Hf O O Hf O O O O O O Hf O Hf O O O Hf O O O Hf Hf Hf Hf O O O O O Hf Hf O Mo O Mo O O O O O O O O O O O O Ta O O O Ta Ta O Ta O O O Ta Ta", "tags": "11101010101011101001100101010110001111101001011000011100110100110100000121111222111222112121221211121112111222122122121122212111121221212121222211111111111111111111111111111", "positions_angstrom": [[6.962, 4.541, 11.79], [2.478, 10.249, 11.313], [10.051, 4.837, 14.281], [4.388, 4.452, 6.11], [2.656, 7.563, 11.347], [7.135, 4.186, 6.043], [2.293, 2.36, 11.834], [8.097, 5.47, 6.419], [5.702, 3.512, 11.534], [2.338, 1.19, 5.855], [6.397, 1.456, 9.845], [5.652, 2.505, 7.488], [5.573, 7.27, 9.658], [7.105, 6.722, 9.65], [10.524, 5.226, 12.806], [0.326, 8.301, 8.48], [8.208, 8.325, 11.763], [5.387, 7.601, 8.088], [7.51, 8.94, 7.021], [7.075, 1.483, 12.438], [3.933, 5.895, 12.761], [2.685, 3.723, 7.823], [7.8, 0.941, 7.612], [1.474, 3.511, 11.018], [9.202, 10.196, 5.466], [5.952, 1.895, 11.349], [0.176, 9.542, 5.797], [3.315, 6.089, 11.253], [9.549, 5.746, 5.718], [3.156, 1.189, 11.119], [9.78, 6.323, 11.848], [5.148, 8.707, 5.826], [6.307, 1.23, 8.26], [0.181, 9.492, 7.412], [1.797, 8.847, 10.944], [6.65, 6.078, 12.15], [9.662, 7.968, 9.577], [4.45, 6.199, 10.101], [7.36, 5.237, 9.1], [5.132, 10.328, 6.082], [7.837, 3.923, 12.988], [1.743, 5.409, 5.882], [5.978, 4.854, 8.324], [2.396, 4.837, 10.78], [0.517, 6.892, 7.69], [3.363, 1.65, 9.559], [6.738, 7.712, 12.088], [0.481, 6.482, 6.116], [0.49, 7.967, 5.33], [2.345, 2.781, 5.397], [3.814, 0.568, 5.537], [5.693, 8.288, 10.951], [1.616, 8.755, 9.338], [10.674, 3.91, 11.866], [2.765, 4.144, 6.252], [6.256, 7.944, 6.758], [7.776, 4.375, 10.382], [9.504, 9.211, 14.664], [8.501, 5.274, 7.994], [4.62, 1.104, 11.765], [6.557, 0.323, 5.42], [7.849, 10.387, 6.35], [7.614, 2.448, 13.633], [0.362, 8.752, 11.702], [1.267, 0.123, 5.225], [1.082, 2.824, 9.583], [5.297, 0.058, 7.708], [2.272, 2.344, 8.568], [1.971, 1.234, 7.438], [5.749, 4.013, 6.934], [7.004, 6.656, 6.139], [9.628, 7.816, 11.211], [11.177, 1.786, 24.344], [5.794, -0.002, 21.084], [11.288, 1.259, 18.768], [1.558, 5.23, 20.693], [3.106, 0.062, 21.156], [4.779, 3.534, 24.77], [3.336, 7.033, 23.249], [5.927, 5.282, 24.337], [1.969, 1.547, 17.26], [7.091, 8.04, 16.711], [5.852, 6.941, 20.833], [11.175, 5.285, 24.352], [7.177, 5.284, 22.752], [7.219, 0.032, 24.718], [1.772, 1.739, 20.611], [3.069, 3.538, 20.937], [10.027, 7.036, 24.779], [9.739, 6.984, 17.48], [10.03, 0.042, 24.779], [5.682, 8.743, 19.055], [10.028, 3.533, 24.774], [5.925, 8.78, 24.342], [1.706, 8.812, 20.702], [1.926, 8.778, 22.767], [11.062, 7.077, 20.915], [9.38, 3.794, 18.987], [3.162, 8.888, 19.302], [1.97, 3.536, 24.717], [8.461, 7.229, 21.038], [8.139, 3.592, 21.094], [11.032, 3.372, 20.476], [4.454, 8.782, 22.955], [2.57, 3.417, 17.725], [2.881, 5.427, 19.214], [4.294, 7.037, 19.435], [9.706, 1.786, 22.955], [1.97, 0.035, 24.717], [8.592, 7.035, 23.245], [10.751, 8.748, 19.199], [4.778, 7.033, 24.769], [11.177, 8.784, 24.354], [6.728, 5.056, 20.564], [9.705, 8.787, 22.968], [4.451, 5.283, 22.954], [9.656, 0.024, 19.456], [1.933, 1.784, 22.761], [5.703, 3.163, 20.246], [8.346, -0.066, 21.092], [1.925, 5.288, 22.765], [4.457, 1.782, 22.96], [7.219, 3.54, 24.717], [7.106, 1.716, 20.602], [4.779, 0.031, 24.773], [6.963, 8.71, 20.707], [6.398, 5.204, 16.156], [8.938, 0.108, 17.476], [3.428, 1.627, 19.155], [8.593, 0.036, 23.251], [1.389, 6.388, 15.582], [9.704, 5.286, 22.964], [7.218, 7.03, 24.713], [9.473, 0.483, 15.531], [8.59, 3.536, 23.245], [4.504, -0.067, 19.594], [5.925, 1.783, 24.35], [11.084, 0.086, 20.968], [7.179, 1.79, 22.767], [5.141, 9.9, 16.786], [1.969, 7.035, 24.727], [7.18, 8.779, 22.76], [3.341, 3.533, 23.244], [3.342, 0.032, 23.246], [3.903, 7.302, 17.409], [6.434, 3.553, 16.455], [8.647, 6.688, 15.091], [2.88, 6.195, 14.337], [6.402, 0.715, 18.744], [10.102, 4.263, 17.093], [8.795, 1.871, 19.471], [5.275, 5.226, 19.033], [3.5, 7.943, 14.704], [1.5, 5.857, 13.1], [7.82, 3.216, 17.47], [11.169, 1.42, 15.874], [10.589, 5.436, 19.315], [8.211, 8.863, 19.053], [3.085, 7.07, 21.13], [6.485, 8.222, 13.611], [9.657, 7.116, 19.422], [8.127, 5.42, 19.195], [7.398, 10.273, 15.645], [6.489, 2.634, 14.831], [3.713, 8.802, 16.422], [10.139, 5.776, 16.016], [8.924, 1.864, 14.282], [7.828, 8.34, 14.977], [3.595, 4.956, 15.198], [2.458, 10.092, 16.854], [5.026, 3.062, 17.444], [3.938, 3.736, 19.024], [7.058, 9.785, 17.537]]}, "run_times": ["melt and quench of 2 cells with the learned potential PET-MAD, 64 runs (173 atoms): 2,261 to 5,002 s each on 4 vCPUs (AMD EPYC, Intel Xeon).", "r²SCAN relaxation, 128 runs (173 atoms): 143 to 1,154 s each on 16 vCPUs (AMD EPYC, Intel Xeon).", "HSE06 single point, 4 runs (173 atoms): 465 to 1,065 s each on 16 vCPUs (AMD EPYC, Intel Xeon)."]}